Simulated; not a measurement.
{"formula": "KMgIrCl6", "space_group": "P-31c", "property": "phonon spectrum", "method": {"name": "harmonic phonons by finite displacements in r²SCAN+rVV10", "program": "The DFT code for the forces and phonopy 4.13 for the interpolation, with our own scripts for the force constants and sums", "known_error": "In our tests of r²SCAN on insulators without moments, the highest optical frequency at Γ, without any longitudinal shift, was typically 1.3% from the measured one (91 crystals) and the entropy at 298 K 1.2% (62), with nine in ten within about 6 and 4%, but one soft polar mode was 30% too low."}, "notes": ["The force constants are from frozen waves at 4 distinct wavevectors, on a superlattice that is at least 12 Å across.", "The LO–TO splitting is from Born charges and ε∞ found by perturbation theory with r²SCAN.", "The optical frequencies at Γ are without the shift of the longitudinal modes.", "The sums over the modes are given whether or not the crystal survives to each temperature, and leave out anharmonicity and thermal expansion.", "An instability between the calculated wavevectors could be missed, as could a weak one to a uniform strain.", "The Debye temperature is that of a Debye spectrum with the same mean frequency, and can lie far from the usual one, which rests on the sound waves.", "The dispersion's lines are in the reciprocal axes of the conventional cell, and run from Γ up to the wave that doubles the primitive cell. A point with * is interpolated, which is least sure for the lowest branches, and can make a real mode imaginary. At ζ = 0 the longitudinal modes have their shift for that direction.", "The values leave out spin–orbit coupling.", "The remaining notes are on the crystal's structure and ground state.", "In our tests on compounds of Rh, Ir, Pd, Pt or Au with oxygen or a halogen, the gap in r²SCAN+rVV10 was typically 30 to 50% narrower than HSE06's, which may itself be too wide.", "With spin–orbit coupling a gap in r²SCAN+rVV10 is usually too narrow, so it needn't be nearer the real one than the gap without."], "values": {"has_imaginary_modes": false, "highest_frequency_cm-1": 338, "optical_frequencies_at_gamma_cm-1": [30, 30, 36, 74, 87, 87, 93, 93, 94, 94, 104, 104, 108, 131, 139, 142, 142, 143, 143, 152, 152, 155, 164, 184, 184, 187, 187, 198, 198, 201, 201, 245, 249, 274, 275, 289, 289, 289, 289, 306, 306, 306, 306, 309, 309, 310, 310, 321, 329, 331, 336], "highest_longitudinal_frequency_at_gamma_cm-1": 338, "frequencies_at_zone_boundary_cm-1": {"A": [20, 20, 20, 20, 28, 28, 89, 89, 89, 89, 91, 91, 100, 100, 100, 100, 138, 138, 142, 142, 142, 142, 153, 153, 165, 165, 185, 185, 185, 185, 200, 200, 200, 200, 247, 247, 275, 275, 289, 289, 289, 289, 306, 306, 306, 306, 310, 310, 310, 310, 330, 330, 337, 337], "M": [26, 28, 39, 42, 49, 70, 74, 80, 80, 90, 98, 99, 102, 108, 115, 117, 124, 126, 126, 129, 133, 143, 146, 152, 154, 163, 163, 178, 184, 189, 202, 203, 207, 209, 247, 250, 278, 279, 290, 291, 300, 304, 305, 308, 310, 310, 311, 311, 314, 315, 318, 324, 331, 331], "L": [27, 27, 46, 46, 54, 54, 77, 77, 87, 87, 94, 94, 105, 105, 121, 121, 124, 124, 129, 129, 133, 133, 150, 150, 159, 159, 170, 170, 187, 187, 202, 202, 208, 208, 249, 249, 278, 278, 290, 290, 302, 302, 307, 307, 310, 310, 311, 311, 315, 315, 322, 322, 331, 331]}, "dispersion_cm-1": {"(ζ, 0, 0)": {"ζ = 0": [0, 0, 0, 30, 30, 36, 74, 87, 91, 93, 94, 94, 94, 104, 108, 109, 131, 139, 142, 142, 143, 143, 152, 153, 155, 164, 184, 184, 187, 189, 198, 198, 201, 202, 245, 249, 274, 275, 289, 289, 289, 305, 306, 306, 306, 309, 309, 310, 310, 321, 329, 331, 334, 336], "ζ = 1/4*": [18, 27, 33, 35, 53, 58, 72, 79, 83, 91, 91, 92, 96, 105, 107, 124, 124, 129, 131, 131, 144, 149, 149, 150, 163, 163, 173, 180, 181, 186, 201, 203, 204, 205, 247, 249, 276, 277, 289, 290, 298, 304, 306, 307, 309, 310, 312, 312, 313, 316, 324, 327, 331, 334], "ζ = 1/2": [26, 28, 39, 42, 49, 70, 74, 80, 80, 90, 98, 99, 102, 108, 115, 117, 124, 126, 126, 129, 133, 143, 146, 152, 154, 163, 163, 178, 184, 189, 202, 203, 207, 209, 247, 250, 278, 279, 290, 291, 300, 304, 305, 308, 310, 310, 311, 311, 314, 315, 318, 324, 331, 331]}, "(ζ, ζ, 0)": {"ζ = 0": [0, 0, 0, 30, 30, 36, 74, 87, 91, 93, 94, 94, 94, 104, 108, 109, 131, 139, 142, 142, 143, 143, 152, 153, 155, 164, 184, 184, 187, 189, 198, 198, 201, 202, 245, 249, 274, 275, 289, 289, 289, 305, 306, 306, 306, 309, 309, 310, 310, 321, 329, 331, 334, 336], "ζ = 1/3*": [42, 42, 50, 50, 62, 63, 68, 68, 81, 81, 84, 91, 112, 112, 115, 122, 122, 128, 128, 128, 134, 134, 144, 151, 167, 167, 167, 174, 174, 181, 205, 205, 209, 212, 249, 249, 281, 281, 288, 289, 296, 296, 307, 307, 311, 312, 312, 312, 315, 315, 319, 323, 330, 330], "ζ = 1/2": [26, 28, 39, 42, 49, 70, 74, 80, 80, 90, 98, 99, 102, 108, 115, 117, 124, 126, 126, 129, 133, 143, 146, 152, 154, 163, 163, 178, 184, 189, 202, 203, 207, 209, 247, 250, 278, 279, 290, 291, 300, 304, 305, 308, 310, 310, 311, 311, 314, 315, 318, 324, 331, 331]}, "(0, 0, ζ)": {"ζ = 0": [0, 0, 0, 30, 30, 36, 82, 87, 87, 93, 93, 94, 94, 104, 104, 108, 131, 139, 142, 142, 143, 143, 152, 153, 155, 175, 184, 184, 187, 187, 198, 198, 201, 201, 245, 249, 275, 275, 289, 289, 289, 289, 306, 306, 306, 306, 309, 309, 310, 310, 329, 331, 336, 338], "ζ = 1/4*": [11, 11, 15, 27, 27, 34, 84, 87, 87, 90, 90, 97, 97, 102, 103, 103, 134, 139, 142, 142, 143, 143, 152, 153, 158, 172, 184, 184, 186, 186, 198, 198, 201, 201, 245, 249, 275, 275, 289, 289, 289, 289, 306, 306, 306, 306, 309, 309, 310, 310, 329, 331, 336, 338], "ζ = 1/2": [20, 20, 20, 20, 28, 28, 89, 89, 89, 89, 91, 91, 100, 100, 100, 100, 138, 138, 142, 142, 142, 142, 153, 153, 165, 165, 185, 185, 185, 185, 200, 200, 200, 200, 247, 247, 275, 275, 289, 289, 289, 289, 306, 306, 306, 306, 310, 310, 310, 310, 330, 330, 337, 337]}}, "density_of_states": {"bin_width_cm-1": 20, "percent_of_modes": [0, 5, 4, 5, 8, 5, 11, 6, 7, 4, 7, 0, 4, 3, 6, 17, 7]}, "mean_frequency_cm-1": 188, "mean_frequency_by_element_cm-1": {"K": 115, "Mg": 247, "Ir": 147, "Cl": 198}, "debye_temperature_of_the_mean_frequency_K": 361, "widest_gap_cm-1": 32, "branch_groups": [{"branches": 30, "range_cm-1": [0, 189], "kinetic_energy_percent": {"Cl": 60, "K": 19, "Ir": 14}}, {"branches": 4, "range_cm-1": [198, 213], "kinetic_energy_percent": {"Cl": 90}}, {"branches": 2, "range_cm-1": [245, 250], "kinetic_energy_percent": {"Cl": 97}}, {"branches": 18, "range_cm-1": [274, 338], "kinetic_energy_percent": {"Cl": 69, "Mg": 22}}], "zero_point_energy_meV_per_atom": 35.0, "vibrational_free_energy_meV_per_atom": {"50 K": 34, "100 K": 30, "200 K": 11, "298 K": -18, "600 K": -150, "1000 K": -384}, "vibrational_entropy_J_per_K_mol_atoms": {"50 K": 4.5, "100 K": 11.7, "200 K": 24.2, "298 K": 33.0, "600 K": 49.6, "1000 K": 62.2}, "isochoric_heat_capacity_J_per_K_mol_atoms": {"50 K": 7.0, "100 K": 14.3, "200 K": 20.9, "298 K": 22.9, "600 K": 24.4, "1000 K": 24.8}, "isochoric_specific_heat_at_298_K_J_per_g_K": 0.441, "mean_on_site_force_constant_N_per_m": {"K": 34, "Mg": 97, "Ir": 373, "Cl": 101}, "rms_displacement_along_one_axis_at_298_K_Å": {"K": 0.154, "Mg": 0.136, "Ir": 0.118, "Cl": 0.157}, "rms_displacement_along_one_axis_at_0_K_Å": {"K": 0.066, "Mg": 0.061, "Ir": 0.035, "Cl": 0.061}, "rms_displacement_by_axis_at_298_K_Å": {"K": {"c": 0.13, "perpendicular to c": 0.165}, "Mg": {"c": 0.163, "perpendicular to c": 0.12}, "Ir": {"c": 0.142, "perpendicular to c": 0.105}, "Cl": {"c": 0.179, "perpendicular to c": 0.145}}}, "structure": {"cell": {"a": 6.256, "c": 13.751}, "sites": [["K", "2b", 0, 0, 0], ["Mg", "2c", "1/3", "2/3", 0.25], ["Ir", "2d", "2/3", "1/3", 0.25], ["Cl", "12i", 0.0166, 0.37, 0.651]], "relaxed_in": "r²SCAN+rVV10", "starting_structure": "a calculated one from the Alexandria database"}, "ground_state": {"method": "r²SCAN+rVV10", "program": "dft", "energy_above_hull_meV_per_atom": 26, "magnetic_order": "none"}, "notes_on_the_results": {"notes": ["The zone's boundary is listed only where a wave doubles the cell. The softest mode there has 47% of its kinetic energy on Cl and 43% on Ir, and moves the atoms mostly perpendicular to c."]}, "run_times": {"this_property": ["r²SCAN+rVV10 single point (18 atoms, 72 k-points): 31 s on 4 vCPUs (Intel Xeon).", "r²SCAN+rVV10 single point, 47 runs: from 11 s (18 atoms, 72 k-points) to 2.0 min (36 atoms, 36 k-points) on 16 vCPUs, summing to 34 min.", "r²SCAN DFPT permittivity and Born charges with their ground state (18 atoms, 48 k-points, further k-points of its own for the field's response): 28 s on 16 vCPUs (Intel Xeon).", "phonopy, phonon spectrum and thermal properties from given force constants (18 atoms): 8 s on 4 vCPUs (Intel Xeon).", "phonopy, phonon density of states from given force constants (18 atoms): 5 s on 4 vCPUs (Intel Xeon).", "phonopy, phonon dispersion from given force constants (18 atoms): 2 s on 4 vCPUs (Intel Xeon).", "Together these used 9.3 vCPU-hours."]}}